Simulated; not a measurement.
{"formula": "Sr5Sn3F", "space_group": "I4/mcm", "property": "electric field gradients and quadrupole couplings", "method": {"name": "r²SCAN", "program": "dft", "known_error": "In our tests on 74 crystals, none a known magnet or with a U, 83 quadrupole couplings lay typically 10% from the measured ones, but small ones can be far off, and in four salts with nearly degenerate d orbitals Fe's Mössbauer splittings were mostly 1.6 to 3 times too large."}, "notes": ["The gradients are for atoms at rest. Vzz is the tensor's principal value of largest size. A coupling is the size of eQVzz/h, for the isotope's tabulated quadrupole moment Q (Stone, IAEA, INDC(NDS)-0833, 2021). A site's number counts its element's sites in the structure's order.", "Spin–orbit coupling is left out, which can move the gradients at and beside Sn. In our tests it moved some heavy elements' by next to nothing, and Bi's in Bi₂Se₃ by over half.", "The gradients are those of the magnetic state, whose order, uneven filling of the orbitals or slight distortion can give a site a gradient or an asymmetry that the structure's symmetry forbids. Where it makes a site's atoms differ, the largest is given. An NQR line leaves out the hyperfine field of that order, which would split it."], "caution": "Some of these results are doubtful; see the notes after them.", "values": {"sites": {"Sr1": {"Vzz_1e21_V_per_m2": 4.83, "asymmetry": 0.0, "Vzz_axis": "along c", "isotope": "87Sr", "quadrupole_coupling_size_MHz": 35.6, "highest_NQR_line_MHz": 5.94}, "Sr2": {"Vzz_1e21_V_per_m2": 1.38, "asymmetry": 0.53, "Vzz_axis": "at 76° to its shortest bond (to F)", "isotope": "87Sr", "quadrupole_coupling_size_MHz": 10.2, "highest_NQR_line_MHz": 1.66}, "Sn1": {"Vzz_1e21_V_per_m2": 9.42, "asymmetry": 0.0}, "Sn2": {"Vzz_1e21_V_per_m2": 14.6, "asymmetry": 0.72}, "F": {"Vzz_1e21_V_per_m2": 0.54, "asymmetry": 0.0}}}, "structure": {"cell": {"a": 8.583, "c": 16.093}, "sites": [["Sr", "4c", 0, 0, 0], ["Sr", "16l", 0.1614, 0.6614, 0.1524], ["Sn", "4a", 0, 0, 0.25], ["Sn", "8h", 0.3795, 0.8795, 0], ["F", "4b", 0, 0.5, 0.25]], "relaxed_in": "r²SCAN", "starting_structure": "a guess, made by putting other elements into another crystal's structure, and relaxing or resizing it with learned potentials"}, "ground_state": {"method": "r²SCAN", "program": "dft", "energy_above_hull_meV_per_atom": 0, "magnetic_order": "ferromagnetic", "kind_of_order_is_decided_in_this_method": false}, "notes_on_the_results": {"notes": ["At Sn1, Sn2 and F, a coarser mesh of k-points may change the gradient by up to a quarter, or by 0.04 × 10²¹ V/m² where it is small.", "The remaining notes are on the crystal's structure and ground state.", "The magnetic order is undecided, since a rougher run with opposed spins, which are slight within the atomic spheres, ended near or below parallel spins and wasn't followed up. DFT often gives a metal weak moments that the real one lacks, so this one's may not be real."]}, "run_times": {"this_property": ["r²SCAN single point with electric field gradients, 2 runs (18 atoms, spin-polarised): 58 s (147 k-points) and 82 s (392 k-points) on 16 vCPUs (AMD EPYC)."]}}